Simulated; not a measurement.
{"material": "amorphous SiO₂/largely crystalline HfO₂ with an oxide layer of 75% Ce and 25% Tc", "family": "dipole layers between amorphous silica and largely crystalline hafnia", "design": {"dopant": "Ce", "codopant": "Tc", "share": 25}, "added_cations_1e14_per_cm2": {"Ce": 5.44, "Tc": 1.81}, "method": "Learned potentials made this structure. NEP89 quenched the two films, and PET-MAD relaxed them, and then, with every mass set to 25 u, melted the middle of the stack at 5000 K, held it at 3200 K for 4.5 ps, cooled it to 1400 K in 9 ps and then to 100 K, and relaxed it. r²SCAN at 500 eV (PAW, Γ point, dipole correction) then relaxed it for up to 12 steps, towards 0.12 eV/Å. Atoms tagged 0 stayed where the potentials put them, and those tagged 2 moved as one body. The undoped stacks' and crystalline oxides' values were calculated beforehand in the DFT code, with the same PAW files. A threshold shift is the vacuum step of a blank, which is the same stack with a layer of HfO₂, less this stack's. In trials with Tc alone, no chain of bonds joined the silica to the hafnia in 8 of 11 cells. The shift of such a cell is that of two separate faces with the oxide between them, and not of a bonded gate stack.", "check_against_measurements": "This method missed its check: for six elements, differences between mean shifts were 0.32 V off, where 0.25 was allowed and predicting no change gives 0.44. That supports a large change's direction, and not its size. The other quantities are unchecked. No measured shift was compared for Ce. No measured shift was compared for Tc.", "limits": "There is no silicon channel, gate metal or fixed charge, and the layer was put at the interface by hand. The potentials have no explicit long-range electrostatics. PET-MAD's energies favour large dipoles more than r²SCAN's do, so it probably exaggerates differences between layers. The slab's free faces can set its gap. The melt's height is fixed by an assumed volume for each oxide, which the added thickness mostly repeats.", "note": "This is one small glass. Its step scatters from glass to glass by 0.6 to 1.2 V, depending on the layer, so only the mean of many is a prediction. A state's shares are as the DFT code divides it among the atoms, and another division would give other shares.", "zero_of_the_shifts": "The blank only adds HfO₂ to HfO₂, which should shift nothing, yet its vacuum step lies 0.26 ± 0.05 V from that of the stack with no layer, for an unknown cause. So the zero of these shifts is unsure by about that much, and those from the blank were mostly more negative than the measured ones.", "threshold_shift_of_all_cells_V": {"mean": -0.52, "standard_error": 0.061, "cells": 114, "mean_from_the_stack_with_no_layer": -0.253}, "r2SCAN": {"vacuum_step_hafnia_less_silica_eV": -1.093, "slab_gap_eV": 1.282, "highest_filled_state_shares": {"O": 0.95, "Si": 0.0, "Hf": 0.04, "Ce": 0.0, "Tc": 0.0}, "lowest_empty_state_shares": {"O": 0.25, "Si": 0.0, "Hf": 0.01, "Ce": 0.5, "Tc": 0.24}, "threshold_shift_V": -0.368, "largest_force_left_eV_per_angstrom": 0.11, "dopants": {"Ce": {"effective_coordination_number": 4.62, "oxygen_bond_angstrom": 2.229, "share_of_its_oxygens_on_Si": 0.5, "share_of_its_oxygens_on_Hf": 0.57}, "Tc": {"effective_coordination_number": 3.95, "oxygen_bond_angstrom": 1.728, "share_of_its_oxygens_on_Si": 0.12, "share_of_its_oxygens_on_Hf": 0.5}}, "Si_O_Si_bridges": 43, "oxygens_on_one_Si": 12, "O_O_bonds": 0}, "structure_from_the_learned_potentials": {"cell_angstrom": [10.5, 10.5, 30.0], "elements": "O Si O O O O O O O O O O O Si Si Si O O Si Si O O O O Si Si O Si Si O Si O Si O O O O Si O Si Si O O O Si O O O O O Si O O O O O O O Si O Si O Si O O Si Si Si Si O O O Hf O O Hf Hf O O O O O O O O O O O O Hf O O O Hf O Hf O O O O O O Hf O Hf O O Hf Hf Hf O O Hf O O O Hf Hf O O O O Hf O Hf Hf O Hf O Hf O Hf O O Hf Hf O O O Hf O O O Hf O O Ce O O O O O Tc O O O O Ce Tc O O O O O Ce Ce O Ce O Ce O", "tags": "011001110001000011001101111100011001001110000010100101100001111000110011111211222221112122211112112122211122112122221122112121221122211222111212111111111111111111111111111", "positions_angstrom": [[9.02, 7.674, 5.969], [2.018, 10.091, 11.674], [1.263, 7.378, 10.872], [6.569, 7.898, 8.579], [5.704, 0.952, 7.621], [3.318, 5.83, 15.942], [2.027, 3.868, 14.051], [2.794, 1.727, 9.543], [7.184, 9.766, 6.031], [5.627, 4.313, 5.403], [6.888, 3.154, 7.288], [1.218, 2.981, 11.165], [9.786, 10.264, 5.929], [10.114, 6.482, 6.307], [3.222, 9.884, 6.249], [6.782, 3.162, 5.66], [0.593, 9.825, 12.39], [3.194, 9.282, 12.4], [4.653, 4.762, 6.669], [9.652, 3.538, 5.944], [5.848, 5.942, 10.401], [1.859, 9.896, 10.08], [3.261, 10.345, 7.801], [5.866, 2.301, 9.688], [4.488, 6.534, 11.571], [2.186, 6.619, 9.763], [2.5, 1.119, 12.105], [1.429, 6.667, 12.348], [9.175, 4.836, 8.566], [6.327, 1.685, 5.169], [5.993, 0.391, 6.097], [7.118, 10.367, 9.803], [9.88, 1.5, 15.385], [0.166, 2.249, 5.802], [3.303, 5.57, 6.244], [3.034, 6.456, 12.595], [5.41, 5.811, 7.635], [2.508, 6.942, 6.661], [5.016, 0.206, 11.362], [4.986, 9.527, 12.566], [7.685, 8.916, 9.293], [2.224, 7.022, 8.254], [3.272, 8.268, 6.169], [9.987, 6.098, 7.899], [8.67, 9.215, 6.46], [1.891, 0.118, 5.628], [8.211, 8.086, 10.576], [4.352, 3.371, 7.505], [7.038, 1.887, 11.79], [10.084, 5.055, 5.497], [0.534, 0.724, 6.332], [9.737, 4.379, 10.01], [1.067, 7.062, 5.95], [0.854, 1.688, 14.674], [3.699, 6.836, 10.194], [8.748, 9.251, 8.081], [8.274, 3.358, 5.088], [9.363, 3.619, 7.527], [5.638, 2.512, 8.094], [3.999, 3.279, 11.464], [6.309, 0.948, 10.694], [5.238, 5.638, 12.784], [0.641, 4.415, 10.808], [4.597, 10.316, 5.529], [0.81, 0.624, 7.961], [6.348, 6.304, 8.835], [2.74, 2.379, 11.057], [0.069, 8.946, 13.662], [2.168, 0.381, 8.851], [7.698, 5.417, 8.83], [10.164, 1.165, 16.999], [1.754, 5.064, 9.818], [0.322, 2.429, 18.571], [5.02, 7.718, 17.024], [7.393, 8.858, 21.292], [2.046, 0.744, 24.479], [2.242, 7.498, 20.656], [8.306, 6.058, 20.294], [3.795, 7.143, 24.911], [3.795, 9.95, 24.852], [7.294, 9.952, 24.86], [7.296, 1.894, 24.91], [3.795, 4.701, 24.857], [2.013, 8.122, 16.595], [9.064, 9.195, 19.182], [8.994, 8.598, 13.599], [9.035, 4.748, 22.903], [7.258, 3.349, 21.219], [9.044, 7.469, 23.096], [9.044, 0.747, 24.482], [5.544, 9.996, 22.898], [0.543, 5.36, 15.844], [2.961, 7.104, 18.775], [5.514, 2.426, 20.514], [0.269, 8.694, 21.25], [2.045, 5.995, 24.484], [0.556, 5.3, 12.176], [4.266, 1.843, 15.348], [9.034, 9.996, 22.898], [8.652, 8.805, 16.236], [7.293, 4.703, 24.865], [5.544, 4.747, 22.903], [5.546, 0.746, 24.483], [7.573, 6.824, 17.781], [8.95, 4.29, 20.727], [5.448, 5.224, 18.367], [3.795, 1.891, 24.91], [0.296, 3.332, 23.384], [3.345, 8.929, 17.896], [1.805, 6.177, 17.372], [2.043, 4.743, 22.901], [1.631, 3.066, 16.736], [3.797, 8.581, 23.381], [2.046, 2.217, 23.092], [5.545, 7.468, 23.098], [2.042, 9.992, 22.896], [5.01, 1.071, 17.161], [8.764, 10.37, 20.757], [0.293, 9.951, 24.849], [0.296, 7.143, 24.91], [10.287, 1.038, 20.02], [1.973, 9.48, 19.249], [0.296, 8.58, 23.38], [4.321, 0.819, 20.889], [7.295, 3.337, 23.387], [9.673, 7.384, 19.964], [7.297, 7.145, 24.912], [3.796, 3.332, 23.383], [6.964, 0.754, 20.482], [5.567, 9.655, 20.659], [0.297, 1.892, 24.909], [9.044, 5.997, 24.487], [5.548, 2.219, 23.098], [0.656, 6.16, 20.675], [7.372, 9.661, 14.848], [5.546, 5.996, 24.488], [9.045, 2.22, 23.096], [0.294, 4.701, 24.855], [5.38, 2.402, 18.586], [2.129, 4.392, 20.64], [0.314, 3.54, 21.284], [2.045, 7.466, 23.094], [5.214, 7.96, 11.986], [7.295, 8.586, 23.384], [6.494, 7.531, 14.561], [5.722, 7.649, 19.74], [4.428, 6.99, 14.722], [2.076, 2.236, 19.591], [3.724, 8.798, 21.272], [0.093, 7.149, 18.184], [3.285, 5.95, 20.994], [7.786, 5.132, 12.302], [0.932, 3.732, 15.302], [4.952, 10.0, 18.671], [9.642, 3.183, 15.321], [0.849, 7.504, 13.57], [0.587, 9.674, 15.009], [2.879, 0.598, 14.64], [5.968, 6.815, 18.254], [4.639, 9.593, 14.238], [6.682, 9.61, 12.889], [9.32, 3.563, 18.925], [3.177, 0.13, 16.813], [3.848, 3.367, 21.244], [2.119, 0.531, 20.787], [7.507, 7.298, 12.47], [1.594, 4.605, 18.674], [10.34, 9.166, 17.128], [8.7, 0.702, 14.717], [6.245, 3.897, 11.734], [6.444, 0.175, 16.275]]}, "structure_after_r2SCAN": {"cell_angstrom": [10.5, 10.5, 30.0], "elements": "O Si O O O O O O O O O O O Si Si Si O O Si Si O O O O Si Si O Si Si O Si O Si O O O O Si O Si Si O O O Si O O O O O Si O O O O O O O Si O Si O Si O O Si Si Si Si O O O Hf O O Hf Hf O O O O O O O O O O O O Hf O O O Hf O Hf O O O O O O Hf O Hf O O Hf Hf Hf O O Hf O O O Hf Hf O O O O Hf O Hf Hf O Hf O Hf O Hf O O Hf Hf O O O Hf O O O Hf O O Ce O O O O O Tc O O O O Ce Tc O O O O O Ce Ce O Ce O Ce O", "tags": "011001110001000011001101111100011001001110000010100101100001111000110011111211222221112122211112112122211122112122221122112121221122211222111212111111111111111111111111111", "positions_angstrom": [[9.02, 7.674, 5.969], [2.062, 10.058, 11.639], [1.334, 7.298, 10.848], [6.569, 7.898, 8.579], [5.704, 0.952, 7.621], [3.559, 5.592, 15.873], [2.171, 3.743, 13.908], [2.81, 1.714, 9.541], [7.184, 9.766, 6.031], [5.627, 4.313, 5.403], [6.888, 3.154, 7.288], [1.196, 2.909, 11.155], [9.786, 10.264, 5.929], [10.114, 6.482, 6.307], [3.222, 9.884, 6.249], [6.782, 3.162, 5.66], [0.644, 9.759, 12.343], [3.24, 9.223, 12.321], [4.653, 4.762, 6.669], [9.652, 3.538, 5.944], [5.918, 5.933, 10.42], [1.869, 9.87, 10.055], [3.261, 10.345, 7.801], [5.88, 2.277, 9.692], [4.544, 6.456, 11.535], [2.193, 6.498, 9.72], [2.541, 1.073, 12.092], [1.507, 6.588, 12.316], [9.175, 4.836, 8.566], [6.327, 1.685, 5.169], [5.993, 0.391, 6.097], [7.128, 10.336, 9.798], [10.03, 1.394, 15.331], [0.166, 2.249, 5.802], [3.303, 5.57, 6.244], [3.109, 6.402, 12.581], [5.41, 5.811, 7.635], [2.508, 6.942, 6.661], [5.054, 0.17, 11.381], [5.023, 9.438, 12.532], [7.703, 8.893, 9.288], [2.224, 7.022, 8.254], [3.272, 8.268, 6.169], [9.987, 6.098, 7.899], [8.67, 9.215, 6.46], [1.891, 0.118, 5.628], [8.252, 8.052, 10.551], [4.352, 3.371, 7.505], [7.083, 1.835, 11.773], [10.084, 5.055, 5.497], [0.534, 0.724, 6.332], [9.699, 4.344, 10.018], [1.067, 7.062, 5.95], [0.95, 1.601, 14.519], [3.719, 6.572, 10.155], [8.748, 9.251, 8.081], [8.274, 3.358, 5.088], [9.363, 3.619, 7.527], [5.638, 2.512, 8.094], [3.979, 3.275, 11.453], [6.328, 0.914, 10.68], [5.312, 5.596, 12.767], [0.622, 4.341, 10.78], [4.597, 10.316, 5.529], [0.81, 0.624, 7.961], [6.348, 6.304, 8.835], [2.735, 2.348, 11.056], [0.153, 8.863, 13.602], [2.168, 0.381, 8.851], [7.698, 5.417, 8.83], [10.423, 1.023, 16.91], [1.683, 4.971, 9.724], [0.673, 2.277, 18.456], [5.29, 7.526, 16.918], [7.812, 8.65, 21.137], [2.448, 0.549, 24.338], [2.568, 7.351, 20.551], [8.638, 5.86, 20.136], [4.197, 6.948, 24.769], [4.197, 9.755, 24.71], [7.696, 9.757, 24.718], [7.698, 1.698, 24.768], [4.197, 4.506, 24.715], [2.373, 7.931, 16.41], [9.414, 9.026, 19.056], [9.08, 8.532, 13.522], [9.437, 4.552, 22.762], [7.672, 3.158, 21.081], [9.446, 7.274, 22.954], [9.446, 0.552, 24.34], [5.946, 9.8, 22.756], [0.756, 5.234, 15.73], [3.238, 6.914, 18.643], [5.915, 2.238, 20.417], [0.624, 8.509, 21.125], [2.447, 5.8, 24.342], [0.621, 5.228, 12.154], [4.396, 1.688, 15.292], [9.436, 9.801, 22.756], [8.863, 8.69, 16.19], [7.695, 4.508, 24.723], [5.946, 4.552, 22.761], [5.948, 0.55, 24.341], [7.838, 6.479, 17.518], [9.35, 4.126, 20.603], [5.672, 5.01, 18.265], [4.197, 1.696, 24.768], [0.698, 3.136, 23.242], [3.634, 8.749, 17.788], [2.078, 6.0, 17.284], [2.445, 4.548, 22.759], [1.894, 2.912, 16.553], [4.199, 8.386, 23.239], [2.448, 2.021, 22.95], [5.947, 7.273, 22.956], [2.444, 9.796, 22.755], [5.175, 0.941, 17.095], [9.146, 10.206, 20.642], [0.695, 9.756, 24.707], [0.698, 6.948, 24.768], [10.687, 0.833, 19.87], [2.308, 9.248, 19.191], [0.698, 8.385, 23.238], [4.721, 0.621, 20.801], [7.697, 3.141, 23.245], [9.991, 7.208, 19.88], [7.699, 6.95, 24.77], [4.198, 3.137, 23.242], [7.338, 0.555, 20.355], [5.946, 9.449, 20.524], [0.699, 1.697, 24.767], [9.446, 5.802, 24.345], [5.95, 2.023, 22.956], [0.976, 5.972, 20.554], [7.559, 9.519, 14.799], [5.948, 5.801, 24.346], [9.447, 2.025, 22.954], [0.696, 4.506, 24.713], [5.717, 2.224, 18.498], [2.518, 4.218, 20.507], [0.726, 3.298, 21.125], [2.447, 7.27, 22.952], [5.256, 7.907, 11.893], [7.697, 8.39, 23.242], [6.614, 7.435, 14.486], [6.137, 7.486, 19.545], [4.502, 6.927, 14.686], [2.497, 2.001, 19.354], [4.126, 8.579, 21.129], [0.383, 6.999, 18.071], [3.63, 5.784, 20.819], [7.85, 5.031, 12.281], [1.104, 3.606, 15.189], [5.21, 9.831, 18.562], [9.808, 3.079, 15.324], [0.919, 7.421, 13.535], [0.734, 9.581, 14.936], [2.966, 0.446, 14.628], [6.269, 6.566, 18.092], [4.598, 9.365, 14.205], [6.691, 9.558, 12.916], [9.66, 3.384, 18.804], [3.324, -0.012, 16.79], [4.203, 3.149, 21.098], [2.535, 0.407, 20.655], [7.538, 7.171, 12.405], [1.886, 4.388, 18.546], [10.586, 9.02, 17.065], [8.828, 0.614, 14.685], [6.265, 3.815, 11.752], [6.553, 0.001, 16.172]]}, "run_times": ["melt and quench of 2 cells with the learned potential PET-MAD, 64 runs (171 atoms): 2,659 to 7,281 s each on 4 vCPUs (AMD EPYC, Intel Xeon).", "r²SCAN relaxation, 127 runs (171 atoms): 703 to 15,956 s each on 16 vCPUs (AMD EPYC, Intel Xeon).", "HSE06 single point, 4 runs (171 atoms): 905 to 3,491 s each on 16 vCPUs (AMD EPYC, Intel Xeon).", "r²SCAN relaxation, with no result as it passed its time limit: 21,604 s on 16 vCPUs (AMD EPYC)."]}